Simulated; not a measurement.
{"formula": "CaB4O6F2", "space_group": "P-1", "property": "Seebeck coefficient against doping and temperature", "of": {"carriers": "holes"}, "method": {"name": "Boltzmann equation at a constant relaxation time, on HSE06's bands with spin–orbit coupling, as our own script fitted them to its levels and r²SCAN's", "program": "The DFT code and BoltzTraP2 26.3.1", "known_error": "In our only tests with gaps over 1 eV in r²SCAN, on three oxides and TiCoSb, whose gaps reach 2.2 eV, it fell short of all 14 measured coefficients, typically by a third. Our checks add no k-points between the lines that a note describes, so a value can occasionally be off by several times what they show, above all where many bands cross near an edge, as in a supercell."}, "notes": ["Each mass is that of one parabolic band with as many holes and the same conductivity or Seebeck coefficient.", "While one sign of carrier conducts, the coefficient depends on how the relaxation time changes with energy, and not on its length. The second set of values has scattering in proportion to the density of states, which in doped crystals missed measurements by more, nearly always falling short, and sometimes had the wrong sign.", "Doping only moves the Fermi level in the static crystal's bands, which is crude at 10²¹ per cm³. Phonon drag and polarons are left out, and whether the crystal can be so doped or so heated isn't calculated.", "The remaining notes are on the crystal's structure and ground state.", "The gap in r²SCAN is typically 20 to 30% too narrow, by our tests."], "caution": "Some of these results are doubtful; see the notes after them.", "structure": {"cell": {"a": 6.465, "b": 6.485, "c": 8.766, "alpha": 98.56, "beta": 98.55, "gamma": 119.53}, "sites": [["Ca", "2i", 0.1298, 0.3847, 0.2566], ["B", "2i", 0.0101, 0.2506, 0.8174], ["B", "2i", 0.2738, 0.1205, 0.7223], ["B", "2i", 0.3367, 0.5108, 0.693], ["B", "2i", 0.4488, 0.0407, 0.2638], ["O", "2i", 0.0532, 0.0578, 0.7538], ["O", "2i", 0.1633, 0.4803, 0.7841], ["O", "2i", 0.2439, 0.8158, 0.2371], ["O", "2i", 0.3231, 0.9363, 0.7118], ["O", "2i", 0.4278, 0.3442, 0.7022], ["O", "2i", 0.4425, 0.2471, 0.266], ["F", "2i", 0.0607, 0.2832, 0.9904], ["F", "2i", 0.2138, 0.4548, 0.5237]], "relaxed_in": "r²SCAN", "starting_structure": "a calculated one from the Open Quantum Materials Database"}, "values": {"net_doping_per_cm3": [1e+18, 1e+19, 1e+20, 1e+21], "seebeck_coefficient_microvolt_per_K": {"300 K": [805, 607, 408, 207], "600 K": [822, 624, 425, 222], "900 K": [827, 628, 430, 226]}, "seebeck_coefficient_with_scattering_by_density_of_states_microvolt_per_K": {"300 K": [805, 606, 408, 208], "600 K": [830, 631, 433, 230], "900 K": [836, 638, 439, 236]}, "seebeck_coefficient_by_axis_microvolt_per_K": {"best conducting": {"300 K": [803, 605, 406, 205], "600 K": [820, 621, 422, 219], "900 K": [824, 625, 426, 223]}, "second": {"300 K": [833, 634, 436, 238], "600 K": [848, 650, 451, 248], "900 K": [858, 659, 460, 258]}, "third": {"300 K": [818, 619, 420, 214], "600 K": [824, 626, 427, 223], "900 K": [828, 630, 431, 227]}}, "conductivity_over_relaxation_time_1e18_per_ohm_m_s": {"300 K": [0.0023, 0.023, 0.23, 2.2], "600 K": [0.0017, 0.017, 0.17, 1.6], "900 K": [0.0013, 0.013, 0.13, 1.2]}, "conductivity_over_relaxation_time_by_axis_1e18_per_ohm_m_s": {"best conducting": {"300 K": [0.0063, 0.063, 0.62, 6.0], "600 K": [0.0045, 0.045, 0.45, 4.2], "900 K": [0.0034, 0.034, 0.34, 3.2]}, "second": {"300 K": [0.00043, 0.0043, 0.043, 0.43], "600 K": [0.00039, 0.0039, 0.039, 0.39], "900 K": [0.00034, 0.0034, 0.034, 0.33]}, "third": {"300 K": [0.00017, 0.0017, 0.017, 0.17], "600 K": [0.00013, 0.0013, 0.013, 0.13], "900 K": [0.0001, 0.001, 0.01, 0.096]}}, "fermi_level_below_the_valence_band_top_eV": {"300 K": [-0.2, -0.14, -0.08, -0.01], "600 K": [-0.43, -0.31, -0.19, -0.06], "900 K": [-0.67, -0.49, -0.31, -0.12]}, "conductivity_mass_in_electron_masses": {"300 K": [12, 12, 12, 13], "600 K": [17, 17, 17, 18], "900 K": [22, 22, 22, 24]}, "seebeck_mass_in_electron_masses": {"300 K": [11, 11, 11, 10], "600 K": [6.4, 6.4, 6.3, 5.8], "900 K": [4.4, 4.4, 4.4, 4.0]}, "highest_power_factor_over_relaxation_time_1e10_W_per_m_K2_s": {"300 K": 9.5, "600 K": 7.8, "900 K": 6.1}, "doping_at_that_power_factor_per_cm3": {"300 K": 1e+21, "600 K": 1e+21, "900 K": 1e+21}, "seebeck_coefficient_at_that_power_factor_microvolt_per_K": {"300 K": 207, "600 K": 222, "900 K": 226}, "gap_of_these_bands_eV": 7.73}, "ground_state": {"method": "r²SCAN", "program": "dft", "energy_above_hull_meV_per_atom": 1, "magnetic_order": "none"}, "notes_on_the_results": {"notes": ["The holes are so heavy that they may hop rather than move in bands, which the calculation assumes.", "The bands are r²SCAN's, corrected by a fit to HSE06's own levels at 40 k-points. Near the edges the fit misses a point that is left out of it by about 1 meV, on average.", "The bands have a gap of 7.73 eV, against a gap of 6.51 eV in r²SCAN with spin–orbit coupling.", "Within 0.3 eV of their top, the valence bands have maxima at the zone-boundary point k = (0.5, 0, −0.5) (one valley) and at the zone-boundary point k = (0.5, 0, 0) (one valley, 0.03 eV lower). Here k is in the reciprocal axes of the conventional cell. Valleys with a barrier of under 15 meV between them count as one. Where two bands cross, the interpolation can make the crossing look like a valley.", "The sums count the calculated bands' states within 1.2 eV of the band edges, with BoltzTraP2's limit on the Fermi function's argument (fd._FD_XMAX) set to 60. For the second set, our script finds the mean squared velocity at each energy in bins of 0.005 meV, on up to eight randomly shifted k-meshes.", "BoltzTraP2 interpolated the bands from 772 k-points that symmetry leaves distinct, and misses further points near the edges by about 1 meV. The crystal's lattice planes lie up to 8.4 Å apart, so each k-point near a band edge was put on a line of 16 across the zone, at right angles to those planes. As a check, the sums were repeated with lines of half as many, and with a Fourier series that is smoother from one line to the next, each time with other random shifts. That changes the given tables of Seebeck coefficients and conductivities by 2% or less, with a coefficient's size taken as at least 86 μV/K and at most 500.", "The values without an axis are for grains of all orientations side by side. In so low a symmetry the axes are the conductivity's principal ones, which are found anew at each doping and temperature. It can conduct under 5% as well along the third as it does at best, so the coefficient there is of little use.", "The highest power factor is sought among the dopings of 10¹⁷ to 10²¹ per cm³ that give the coefficient the carriers' own sign, and leave the Fermi level within 0.5 eV of the gap. At 300, 600 and 900 K it is still rising at one of those limits."]}, "run_times": {"this_property": ["r²SCAN+SOC single point with band energies, 6 runs (26 atoms, 48 k-points): from 22 s (bands at 4 k-points) to 58 s (bands at 74 k-points) on 16 vCPUs (AMD EPYC), summing to 4.2 min.", "Gaussian-process model of a hybrid's correction to the bands, 3 runs: 2 to 3 s each on 4 vCPUs (AMD EPYC), summing to 8 s.", "HSE06+SOC single point with band energies, 3 runs (26 atoms, 18 k-points, light settings): from 70 s (bands at 12 k-points) to 72 s (bands at 9 k-points) on 32 vCPUs (AMD EPYC), summing to 3.5 min.", "r²SCAN+SOC single point with band energies, 6 runs (26 atoms, 48 k-points): from 2.1 min (bands at 94 k-points) to 2.6 min (bands at 93 k-points) on 16 vCPUs (Intel Xeon), summing to 14 min.", "BoltzTraP2, band interpolation and Boltzmann transport, 3 runs (26 atoms, 12 bands): from 31 s (536 irreducible k-points) to 43 s (772 irreducible k-points) on 4 vCPUs (AMD EPYC), summing to 1.8 min.", "BoltzTraP2, band interpolation and search for valleys (26 atoms, 12 bands, 216 irreducible k-points): 5 s on 4 vCPUs (AMD EPYC).", "Together these used 6.8 vCPU-hours."]}}